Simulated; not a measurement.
{"formula": "AgCoF3", "space_group": "C2/m", "property": "magnetic ordering temperature, exchange couplings and magnons", "method": {"name": "r²SCAN+U (U = 2.3 eV on Co) fit to collinear orders' energies, with a classical Monte Carlo", "program": "The DFT code and UppASD 6.0.2", "known_error": "On oxides and fluorides with a U it was mostly too low, and came within a quarter of the measured ordering temperature for 7 of 9 in our first test but only 1 of 11 in a second, where it gave 0.1 to 2 times the measured one, and it was far too high for a ferromagnetic iodide."}, "notes": ["The couplings are from the energies of collinear orders, with the relaxed crystal held. 16 runs were made, in cells of up to 20 atoms. The k-meshes have 36 to 72 points.", "The Curie–Weiss temperature is much rougher than an ordering temperature, and can have the wrong sign where couplings compete.", "A coupling's neighbours are the number of such pairs that an atom of its first site has, on average.", "With the same couplings, quantum spins S would have mean-field and Curie–Weiss temperatures (S + 1)/S times as large as these classical ones.", "With a U the couplings and magnons may still be too strong. Classical spins order too low, which can hide that in the temperature.", "The remaining notes are on the crystal's structure and ground state.", "In our tests on five chlorides and bromides, the gap in r²SCAN with a U was up to 1.5 eV too narrow. We have tested no fluoride, whose gap may be several eV too narrow.", "r²SCAN+U can choose the wrong magnetic order, or give one to a crystal that really has none."], "caution": "Some of these results are doubtful; see the notes after them.", "structure": {"cell": {"a": 10.656, "b": 3.916, "c": 6.519, "beta": 100.81}, "sites": [["Ag", "4i", 0.1132, 0, 0.4138], ["Co", "4i", 0.3698, 0, 0.0842], ["F", "4i", 0.1662, 0, 0.9768], ["F", "4i", 0.3363, 0, 0.3726], ["F", "4i", 0.4386, 0, 0.8076]], "relaxed_in": "r²SCAN+U (U = 2.3 eV on Co)", "starting_structure": "a calculated one from the Alexandria database"}, "values": {"neel_temperature_K": null, "mean_field_temperature_K": 52, "curie_weiss_temperature_K": -56, "model_keeps_the_order": true, "magnon_bandwidth_meV": 9.3, "fastest_magnon_speed_km_per_s": 5.2, "mean_spins_with_what_they_induce_μB": {"Co": 3.0}, "chief_couplings": [{"pair": "Co–Co", "distance_Å": 3.17, "neighbours": 1, "spins": "opposed", "J_meV": -0.46}, {"pair": "Co–Co", "distance_Å": 3.24, "neighbours": 2, "spins": "half opposed", "J_meV": -0.47}, {"pair": "Co–Co", "distance_Å": 3.92, "neighbours": 2, "spins": "opposed", "J_meV": -6.46}, {"pair": "Co–Co", "distance_Å": 5.04, "neighbours": 2, "spins": "parallel", "J_meV": -0.01}, {"pair": "Co–Co", "distance_Å": 5.61, "neighbours": 1, "spins": "opposed", "J_meV": -0.13}, {"pair": "Co–Co", "distance_Å": 5.68, "neighbours": 4, "spins": "half opposed", "J_meV": 0.01}, {"pair": "Co–Co", "distance_Å": 6.52, "neighbours": 2, "spins": "parallel", "J_meV": -0.02}]}, "ground_state": {"method": "r²SCAN+U", "program": "dft", "energy_above_hull_meV_per_atom": 32, "magnetic_order": "antiferromagnetic"}, "notes_on_the_results": {"notes": ["They are fitted to E = −Σ J e·e over pairs of unit vectors, so a positive J favours parallel spins. There are 7 couplings, out to 6.5 Å, which take in those of longer bonds. The fit has no separate term for one bond within that reach, at 6.42 Å, so its coupling is either missing or taken in by others. The fit misses the energies by 0.01 meV per spin, where those energies span 14 meV per spin.", "All of one atom's couplings add up to: Co +13.4 meV. In such a sum each counts as positive where it favours this order. In the model, parallel spins lie 14 meV per spin above this order, with the structure held.", "In the model this order is stable against every small turn, so no spiral, canting or other order lies lower.", "In a classical Monte Carlo (UppASD) it orders at 5.4 K, against 52 K in mean field. In two directions or three the order has next to no stiffness against a slow twist, since its couplings are weak there, or cancel. The Monte Carlo's figure then rests on what little holds the order together, and on the shape of the sample that was simulated, so it isn't given as a value. Whether and where the real crystal orders would also depend on quantum fluctuations and on the anisotropy, which is left out.", "The magnons are from linear spin-wave theory without anisotropy. The long waves' speed in the slowest direction couldn't be settled.", "The remaining notes are on the crystal's structure and ground state.", "The crystal lies 32 meV per atom above another structure of this formula, one from our own calculations in space group C2/c."]}, "run_times": {"this_property": ["r²SCAN+U single point, 6 runs (20 atoms, spin-polarised): from 14 s to 37 s (both of those: 45 k-points) on 16 vCPUs (Intel Xeon), summing to 2.3 min.", "r²SCAN+U single point, 10 runs (spin-polarised): from 13 s (10 atoms, 72 k-points) to 51 s (20 atoms, 40 k-points) on 4 vCPUs, summing to 4.9 min.", "UppASD, classical Heisenberg Monte Carlo temperature scan with the model's ground state and spin waves (4 spins and 28 couplings per cell, supercells of some thousands of spins): 24 s on 16 vCPUs (AMD EPYC).", "Together these used 62 vCPU-minutes."]}}